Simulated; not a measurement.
{"material": "amorphous Sn₇₉Ga₁₃In₈ oxide", "nominal_atomic_percent": {"Ga": 4.49, "In": 2.76, "O": 65.46, "Sn": 27.29}, "how_its_cells_were_made": "The learned potential PET-MAD-S 1.6 cooled 6 melts of about 100 atoms (starting temperature 3300 to 3700 K) at 73 to 81 K/ps, with its pressure corrected to DFT's, to 45% of their starting temperature, and then to 300 K in a few ps. VASP, in r²SCAN+rVV10 without spin, then relaxed each glass's atoms and volume at 0 K. Springs kept the hot anions from pairing. So fast a quench leaves more disorder than a real glass has, and the composition may really crystallise or unmix.", "cell": "Number 6 of 6. One cell's values scatter about the glass's.", "atoms_in_the_cell": {"Ga": 5, "In": 3, "O": 66, "Sn": 27}, "structure": {"method": "A learned potential's quench, last relaxed in r²SCAN+rVV10 by our DFT code.", "cubic_cell_side_angstrom": 10.918, "positions_angstrom": {"Ga": [[10.35, 10.51, 9.02], [10.49, 4.8, 4.18], [3.78, 10.14, 3.99], [10.28, 7.88, 7.93], [0.04, 3.97, 0.92]], "In": [[0.54, 9.56, 3.49], [6.32, 4.04, 8.46], [2.32, 6.31, 8.73]], "O": [[0.17, 8.02, 4.75], [10.77, 3.18, 6.17], [10.91, 3.49, 10.03], [7.91, 10.28, 4.33], [5.32, 3.74, 1.27], [2.77, 2.02, 10.22], [9.75, 2.98, 3.79], [6.61, 3.36, 6.25], [2.44, 7.29, 3.05], [9.27, 3.04, 0.95], [6.09, 9.14, 1.0], [6.31, 5.27, 10.28], [5.07, 2.36, 8.35], [0.12, 8.23, 1.81], [2.34, 10.4, 2.75], [3.91, 5.12, 9.22], [8.34, 8.27, 0.03], [8.96, 6.71, 8.34], [8.89, 4.99, 5.32], [3.4, 10.44, 10.77], [9.34, 9.63, 7.57], [9.6, 6.09, 3.16], [6.21, 5.91, 4.03], [1.15, 5.33, 5.16], [7.3, 2.84, 10.18], [3.9, 3.64, 6.34], [3.45, 1.98, 2.06], [3.86, 4.76, 3.45], [2.07, 1.88, 7.15], [3.27, 8.28, 8.61], [1.01, 2.44, 1.56], [10.48, 0.51, 3.14], [0.75, 10.67, 0.05], [3.81, 6.48, 5.37], [1.04, 7.22, 7.33], [3.76, 0.57, 5.36], [6.12, 7.72, 9.18], [10.65, 5.85, 0.54], [1.75, 2.65, 4.41], [2.84, 9.12, 5.45], [9.05, 1.24, 5.83], [1.59, 4.39, 8.04], [6.58, 0.64, 6.81], [4.9, 6.67, 1.28], [8.82, 0.4, 10.01], [10.81, 8.7, 9.52], [10.59, 1.43, 8.57], [3.95, 10.86, 7.95], [8.5, 3.58, 8.11], [5.24, 2.7, 4.31], [5.01, 8.63, 3.67], [0.73, 4.76, 2.63], [6.03, 10.5, 9.34], [1.3, 10.34, 8.29], [2.13, 7.35, 10.68], [0.77, 10.81, 5.39], [6.32, 8.87, 6.83], [5.7, 1.09, 0.5], [8.3, 7.79, 5.84], [7.77, 5.88, 1.27], [6.08, 5.67, 7.05], [2.52, 4.87, 0.99], [7.29, 2.69, 2.48], [7.9, 7.97, 2.81], [5.31, 0.11, 3.17], [7.98, 0.02, 1.81]], "Sn": [[4.51, 0.99, 9.72], [7.2, 10.56, 0.01], [9.18, 2.43, 9.61], [6.57, 7.28, 0.18], [1.39, 6.62, 1.49], [10.89, 1.59, 4.88], [4.33, 5.06, 0.17], [9.01, 1.64, 2.44], [1.89, 9.26, 9.92], [5.4, 1.96, 2.43], [7.96, 10.31, 6.25], [4.36, 6.77, 3.33], [8.66, 3.2, 6.18], [1.88, 3.73, 6.16], [1.37, 2.55, 8.9], [7.28, 7.18, 7.48], [2.13, 0.74, 1.08], [9.35, 7.23, 1.41], [1.87, 7.27, 5.38], [5.12, 1.8, 6.24], [6.7, 9.59, 2.95], [7.29, 4.01, 0.85], [8.1, 6.62, 4.31], [2.39, 3.56, 2.72], [2.33, 10.77, 6.65], [5.0, 9.17, 8.26], [5.18, 4.67, 5.25]]}}, "density": {"method": "The volume that VASP's r²SCAN+rVV10 gave after the learned potential's quench.", "known_error": "It was 4% from the measured density (root mean square) in 45 oxide glasses and dense films.", "g_per_cm3": 6.32}, "thermal_conductivity": {"method": "Calculated by the harmonic theory of Allen and Feldman, in r²SCAN+rVV10 without spin, by our plane-wave PAW DFT code. That relaxed the cell's atoms again at its volume, to 0.003 eV/Å, and found its force constants by perturbation theory, at 500 eV and Γ. They were interpolated to 4×4×4 wavevectors, with the long-ranged forces of the Born charges. A mode's diffusivity sums its couplings to the others by the heat flux, and we gave that sum's delta function a Gaussian's standard deviation of 1.1 meV, which is four spacings of the lower half of the modes. The modes have Bose–Einstein statistics, and the structure is frozen at every temperature. Anharmonicity, the long free paths of sound waves, any electrons' heat and a film's interfaces are left out.", "known_error": "It usually reads low, and it failed its check on films. For about 55 bulk oxide glasses at room temperature, it gave a median 0.8 of the measured value, and 0.65 to 1.1 for eight in ten. About a quarter of those were measured as diffusivities, which we multiplied by our own heat capacities. For 19 oxide and nitride films the median was 0.8 too, but that range was 0.5 to 1.6, and it predicted the changes between one laboratory's films no better than assuming none. In–Zn and In–Ga–Zn oxides read 0.45 to 0.75, and no oxide of Hf or Zr could be checked. Other temperatures are nearly unchecked, and the cold values can be much lower still, as Si₃N₄'s was at 100 K.", "at_300_k_w_per_m_k": 0.805, "along_x_y_and_z_at_300_k_w_per_m_k": [0.826, 0.832, 0.756], "by_temperature_w_per_m_k": {"100 K": 0.432, "150 K": 0.578, "200 K": 0.68, "250 K": 0.753, "300 K": 0.805, "400 K": 0.868, "500 K": 0.904, "600 K": 0.925}}, "dielectric_response": {"method": "Perturbation theory in r²SCAN+rVV10 by our DFT code, on a shifted 2×2×2 mesh, with the ions' part from the harmonic modes at Γ. One soft mode can dominate that part in a cell.", "known_error": "These weren't themselves checked against measurements. In 356 oxide cells both constants were a median 2% above those of a method in VASP, whose static constant erred by about 25% against measured oxides. That one was 1.6 to 1.8 times too high for five of nine films with much La or Zr, and only 0.4 to 0.6 of the four highest measured constants, those of Nb₂O₅, SrTa₂O₆, LaLuO₃ and a bismuth borate.", "electronic_dielectric_constant": 4.17, "static_dielectric_constant": 13.7, "mean_born_charges_e": {"Ga": 3.2, "In": 3.4, "O": -2.05, "Sn": 4.05}}, "run_times": ["r²SCAN+rVV10 relaxation, perturbation theory with a field and Allen–Feldman sums in our DFT code (101 atoms): 673 s on 16 vCPUs (AMD EPYC)."]}